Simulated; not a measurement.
{"formula": "GdNiGe", "space_group": "Pnma", "property": "magnetic moments under pressure", "method": {"name": "r²SCAN, from cells of slightly less and more volume with the shape and atoms relaxed, at 0 K", "program": "dft", "known_error": "In our tests of r²SCAN on three strongly magnetic metals, the net moment's fall with pressure was within 12% of the measured one in two of them, but three times too small in YFe₂, and in 29 crystals whose d ln m/d ln V was 1 or more, another meta-GGA found no magnetic order in half, and typically differed by a factor of two in the rest."}, "notes": ["The remaining notes are on the crystal's structure and ground state.", "r²SCAN can choose the wrong magnetic order in a metal."], "caution": "The crystal's structure or ground state is in some doubt; see the notes after the results.", "values": {"log_moment_slope_with_log_volume": 0.02, "hydrostatic_bulk_modulus_GPa": 104}, "structure": {"cell": {"a": 7.025, "b": 4.244, "c": 7.247}, "sites": [["Gd", "4c", 0.0097, 0.25, 0.206], ["Ni", "4c", 0.3088, 0.25, 0.9178], ["Ge", "4c", 0.1954, 0.25, 0.5886]], "relaxed_in": "r²SCAN", "starting_structure": "a calculated one from the Open Quantum Materials Database"}, "ground_state": {"method": "r²SCAN", "program": "dft", "energy_above_hull_meV_per_atom": 0, "magnetic_order": "antiferromagnetic"}, "notes_on_the_results": {"notes": ["With 2% less and more volume (steps of 0.02 in ln V), and the shape and atoms relaxed, in the same magnetic order, the pressure changes by +2.18 and −1.99 GPa, which is a bulk modulus of 104 GPa. Each 1% of volume changes a by 0.42%, b by 0.25% and c by 0.32%.", "The integral of the spin density's size, which is 2.47 μB per atom, changes by −0.04% when squeezed and by +0.04% when stretched, so d ln m/d ln V is 0.02.", "The remaining notes are on the crystal's structure and ground state.", "Learned potentials relaxed some other structures of this formula and put them higher, and DFT didn't calculate them, so one may still be lower."]}, "run_times": {"this_property": ["r²SCAN relaxation in a fixed cell, 9 runs (24 atoms, 216 k-points, spin-polarised): from 40 s (1 step) to 3.7 min (4 steps) on 16 vCPUs, summing to 16 min."]}}